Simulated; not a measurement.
{"formula": "MgO", "space_group": "Fm-3m", "property": "a dopant's or impurity's charge states, levels and formation energy", "of": {"defect": "interstitial Cl"}, "series": ["Guests between the atoms in MgO (Fm-3m)", "Cl between the atoms in different crystals"], "results": {"r²SCAN": {"method": {"name": "r²SCAN supercell at one k-point, searched from several starting structures in PBEsol, corrected for its size, and set against HSE06's band edges, with the energies of the states that are stable or nearly so from a larger supercell of 160 atoms", "program": "VASP 6.6.1 for the supercells and the alignment of the band edges, and our DFT code for the host's permittivities, gap in HSE06 and competing phases, with our own scripts for the search, the relaxations and the size correction", "known_error": "As it's run here, against 10 measured levels of interstitials (all in Si or Ge), this method was 0.08 eV off on average, or 7% of the gap (18% at worst), where guessing mid-gap is 27% off. Any that it didn't find in the gap (2) count as at its edge. That passed our mark. The tests of the method as it's run here weren't blind: the calculation, and our rules for which values count, were refined after results on those cases had been seen, though nothing was fitted to them. Formation energies were checked only for 8 interstitial 3d metals in Si, and were 0.43 eV (16%) from measured ones on average, and mostly too low.", "formation_energies": "They are VASP's, all lowered by 0.01 eV, which is our DFT code's difference from it on single points at a charge of +1, each with its own elements. That is because VASP's PAW files here are lighter."}, "values": {"host_band_gap_in_HSE06_eV": 6.54, "stable_charges": [1, -1], "further_charges_may_be_stable": true, "transition_levels": [{"charges": "+1/-1", "above_valence_band_eV": 4.56, "below_conduction_band_eV": 1.98}], "formation_energy_with_fermi_level_at_valence_band_top_eV": {"+1": 4.78, "0": 9.53, "-1": 13.9}, "formation_energy_with_fermi_level_in_mid_gap_eV": 8.05, "growth_for_these_energies": {"favours_the_defect": "most", "chemical_potentials_from_elements_at_0_K_eV": {"Cl": -1.2}, "in_equilibrium_with": ["Cl₂ gas at 1000 K and 1 bar"]}, "capture_of_a_carrier": {"charge_before": -1, "captures": "hole", "zero_phonon_line_eV": 4.36, "relaxation_energy_eV": 2.07, "mean_phonon_energy_meV": 38, "huang_rhys_factor": 55.0, "classical_barrier_to_nonradiative_capture_eV": 0.64, "emission_peak_if_radiative_eV": 2.29, "emission_width_at_300_K_eV": 0.83}}, "bader_charges": {"method": "Bader's partition of r²SCAN's density in our DFT code, on VASP's structures and spins, in units of e. They are usually much smaller than formal charges.", "by_the_cell's_charge": {"+2": {"guest": -0.94, "nearest_neighbours": [{"element": "Mg", "count": 6, "mean_charge": 1.74, "in_the_perfect_crystal": 1.74}]}, "+1": {"guest": -0.94, "nearest_neighbours": [{"element": "Mg", "count": 6, "mean_charge": 1.74, "in_the_perfect_crystal": 1.74}]}, "−1": {"guest": -0.96, "nearest_neighbours": [{"element": "Mg", "count": 6, "mean_charge": 1.73, "in_the_perfect_crystal": 1.74}, {"element": "O", "count": 1, "mean_charge": -1.64, "in_the_perfect_crystal": -1.74}]}}}, "second_code": {"method": "Our DFT code repeated the stable states in r²SCAN as single points on VASP's structures and spins, with its own PAW files and its own energies of the elements. It then searched each for a lower electronic state, with the spin free and the atoms held. The structures, the band edges, any change in a larger supercell and any hydrogen-like estimate are taken from the first calculation, so those aren't checked.", "levels_above_valence_band": {"(+1/−1)": {"VASP_eV": 4.56, "dft_eV": 4.56, "difference_as_percent_of_the_gap": 0.0}}, "formation_energy_from_the_elements_in_mid_gap": {"VASP_eV": 6.86, "dft_eV": 6.85, "difference_as_percent": -0.1}, "search_by_charge": {"+2": "It found no state more than 0.05 eV lower.", "+1": "It found no state more than 0.05 eV lower.", "−1": "It found no state more than 0.05 eV lower."}}, "g0w0": {"method": "Our DFT code ran G₀W₀ from r²SCAN, without spin–orbit coupling, on the host's own cell, with a k-mesh of 5×5×5, and on the defect's closed shells, with the supercell's 78 sites and one k-point. A closed shell's quasiparticle gives the level with the atoms held, and our own code corrects that for the cell's size, taking its charge as a point. VASP's energy of the relaxation that follows is added where an electron leaves, and subtracted where one arrives. A level that takes several electrons at once is the mean of its steps. These levels weren't converged in the cell's size or checked against measurements, and a d or f level can depend strongly on the functional from which G₀W₀ starts.", "host's_gap_eV": 8.15, "levels": {"(+1/−1)": {"r²SCAN's_level_as_percent_of_HSE06's_gap": 70, "no_value_in_G₀W₀": "Some of the charge went to a band."}}}}, "HSE06": {"method": {"name": "HSE06 supercell at one k-point, with the atoms relaxed from where r²SCAN left them after a search in PBEsol, and also from where the other hybrid did, and corrected for its size, with r²SCAN's changes of energy in a larger supercell of 160 atoms", "program": "Our DFT code, after the semilocal runs in VASP 6.6.1, with our own scripts for the search, the relaxations and the size correction", "known_error": "As it's run here, against 9 measured levels of interstitials (all in Si or Ge), this method was 0.13 eV off on average, or 12% of the gap (28% at worst), where guessing mid-gap is 26% off. Any that it didn't find in the gap (2) count as at its edge. That missed our pass mark, since it lacked over a fifth of the levels. It gave no value for 1 more. The tests of the method as it's run here weren't blind: the calculation, and our rules for which values count, were refined after results on those cases had been seen, though nothing was fitted to them."}, "values": {"host_band_gap_eV": 6.54, "stable_charges": [1, -1], "further_charges_may_be_stable": true, "transition_levels": [{"charges": "+1/-1", "above_valence_band_eV": 4.53, "below_conduction_band_eV": 2.01}]}}, "DD-RSH-CAM": {"method": {"name": "DD-RSH-CAM supercell at one k-point, with the atoms relaxed from where r²SCAN left them after a search in PBEsol, and corrected for its size, with r²SCAN's changes of energy in a larger supercell of 160 atoms", "program": "Our DFT code, after the semilocal runs in VASP 6.6.1, with our own scripts for the search, the relaxations and the size correction", "known_error": "As it's run here, against 9 measured levels of interstitials (all in Si or Ge), this method was 0.23 eV off on average, or 20% of the gap (54% at worst), and mostly too high, where guessing mid-gap is 26% off. Any that it didn't find in the gap (2) count as at its edge. That missed our pass mark, since it lacked over a fifth of the levels. It gave no value for 1 more. The tests of the method as it's run here weren't blind: the calculation, and our rules for which values count, were refined after results on those cases had been seen, though nothing was fitted to them."}, "values": {"host_band_gap_eV": 8.53, "stable_charges": [1, -1], "further_charges_may_be_stable": true, "transition_levels": [{"charges": "+1/-1", "above_valence_band_eV": 5.94, "below_conduction_band_eV": 2.59}]}}}, "formation_energy_from_the_elements_in_mid_gap": {"about": "The guest comes from its element at 0 K, and any atom that it replaces returns to its own, so no compound limits their chemical potentials. The Fermi level is in the middle of HSE06's gap, and each method has its own lowest charge there. The elements have r²SCAN's structures and magnetic orders in each method, but for weak moments and moves worth under 0.05 eV, and any change that r²SCAN found in a larger supercell is added in each. Unless it's noted otherwise, the r²SCAN and rev-vdW-DF2 values are VASP's, shifted by our DFT code's difference from it on single points in r²SCAN. The HSE06 value comes from the same code and supercells as its levels, with no dispersion forces. The rev-vdW-DF2 value comes from single points in VASP on r²SCAN's structures and spins, at each charge within 0.5 eV of the lowest in r²SCAN. HSE06's and rev-vdW-DF2's formation energies haven't been checked against measurements.", "r²SCAN": {"program": "VASP, shifted towards our DFT code", "charge": 1, "energy_eV": 6.85}, "HSE06": {"program": "our DFT code", "charge": 1, "energy_eV": 6.85, "by_charge_with_fermi_level_at_valence_band_top_eV": {"+1": 3.58, "−1": 12.63}}, "rev-vdW-DF2": {"program": "VASP, shifted towards our DFT code", "charge": 1, "energy_eV": 6.88}, "agreement": {"on_the_sign": "they agree", "spread_eV": 0.03, "spread_as_percent_of_the_mean_size": 0}}, "explaining_quantities": {"about": "These are for the first supercell, and the charges that came out stable, except those whose energy is only an estimate. Each functional relaxes from the last one's structure, and stops once it's predicted to gain under 8 meV more (16 in r²SCAN, after its first step), so distances may be a few hundredths of an Å off its own minimum, or still the last one's. One k-point can split bonds that should be equal, by as much as 6% for a soft centre in a narrow gap, and so a splitting of that size doesn't show a real distortion. A guest's move off its site may be false too. Orbitals are Kohn–Sham ones at the supercell's one k-point, which misses the band edges, and count from that functional's own valence-band top with no correction for the cell's charge, so they aren't transition levels. The nearest atoms needn't all be bonded.", "host_band_edges_on_r²SCAN's_structure_with_the_mean_potentials_aligned": {"r²SCAN": {"valence_band_top_eV": 0.0, "conduction_band_bottom_eV": 5.66}, "HSE06": {"valence_band_top_eV": -0.84, "conduction_band_bottom_eV": 5.7}}, "host_static_permittivity_in_r²SCAN_principal_values": [9.8, 9.8, 9.8], "r²SCAN": {"moments_and_shares": "within VASP's atomic spheres", "by_charge": {"+2": {"is_settled": false, "nearest_atoms_Å": {"Mg": [2.31, 2.32, 2.33, 2.33, 2.35]}, "largest_move_of_a_host_atom_Å": 3.02, "the_cell's_moment_μB": 1, "moment_on_the_guest_μB": 0.0, "highest_filled_orbital": {"eV": -0.15, "percent_on_the_guest": 1}, "lowest_empty_orbital": {"eV": 0.2, "percent_on_the_guest": 0}}, "+1": {"nearest_atoms_Å": {"Mg": [2.32, 2.32, 2.33, 2.33, 2.35]}, "largest_move_of_a_host_atom_Å": 3.05, "the_cell's_moment_μB": 0, "highest_filled_orbital": {"eV": 0.31, "percent_on_the_guest": 0}, "lowest_empty_orbital": {"eV": 6.3, "percent_on_the_guest": 0}}, "-1": {"no_atom_moved_in_this_functional": true, "nearest_atoms_Å": {"Mg": [2.16, 2.16, 2.16, 2.53, 2.53, 2.55], "O": [2.26]}, "largest_move_of_a_host_atom_Å": 1.82, "the_cell's_moment_μB": 0, "highest_filled_orbital": {"eV": 2.2, "percent_on_the_guest": 2}, "lowest_empty_orbital": {"eV": 6.41, "percent_on_the_guest": 1}}}}, "HSE06": {"moments_and_shares": "Hirshfeld's and Voronoi's, in our DFT code", "by_charge": {"+2": {"is_settled": false, "nearest_atoms_Å": {"Mg": [2.32, 2.32, 2.34, 2.34]}, "largest_move_of_a_host_atom_Å": 3.01, "the_cell's_moment_μB": 1, "moment_on_the_guest_μB": 0.0, "highest_filled_orbital": {"eV": -0.17, "percent_on_the_guest": 1}, "lowest_empty_orbital": {"eV": 1.34, "percent_on_the_guest": 0}}, "+1": {"nearest_atoms_Å": {"Mg": [2.32, 2.32, 2.33, 2.33, 2.35]}, "largest_move_of_a_host_atom_Å": 3.04, "the_cell's_moment_μB": 0, "highest_filled_orbital": {"eV": 0.29, "percent_on_the_guest": 0}, "lowest_empty_orbital": {"eV": 7.34, "percent_on_the_guest": 1}}, "-1": {"nearest_atoms_Å": {"Mg": [2.16, 2.16, 2.17, 2.53, 2.54, 2.55], "O": [2.28]}, "largest_move_of_a_host_atom_Å": 1.83, "the_cell's_moment_μB": 0, "highest_filled_orbital": {"eV": 1.95, "percent_on_the_guest": 4}, "lowest_empty_orbital": {"eV": 7.31, "percent_on_the_guest": 1}}}}, "DD-RSH-CAM": {"moments_and_shares": "Hirshfeld's and Voronoi's, in our DFT code", "by_charge": {"+3": {"is_settled": false, "nearest_atoms_Å": {"Mg": [2.32, 2.35, 2.35, 2.39], "O": [2.75]}, "largest_move_of_a_host_atom_Å": 2.86, "the_cell's_moment_μB": 0, "highest_filled_orbital": {"eV": -0.25, "percent_on_the_guest": 1}, "lowest_empty_orbital": {"eV": 4.01, "percent_on_the_guest": 1}}, "+2": {"is_settled": false, "nearest_atoms_Å": {"Mg": [2.32, 2.32, 2.35, 2.35, 2.37, 2.37]}, "largest_move_of_a_host_atom_Å": 3.0, "the_cell's_moment_μB": 1, "moment_on_the_guest_μB": 0.0, "highest_filled_orbital": {"eV": -0.19, "percent_on_the_guest": 1}, "lowest_empty_orbital": {"eV": 4.14, "percent_on_the_guest": 0}}, "+1": {"nearest_atoms_Å": {"Mg": [2.32, 2.33, 2.34, 2.34, 2.35]}, "largest_move_of_a_host_atom_Å": 3.05, "the_cell's_moment_μB": 0, "highest_filled_orbital": {"eV": 0.13, "percent_on_the_guest": 0}, "lowest_empty_orbital": {"eV": 9.39, "percent_on_the_guest": 1}}, "-1": {"nearest_atoms_Å": {"Mg": [2.18, 2.18, 2.18, 2.54, 2.54, 2.55], "O": [2.3]}, "largest_move_of_a_host_atom_Å": 1.85, "the_cell's_moment_μB": 0, "highest_filled_orbital": {"eV": 1.93, "percent_on_the_guest": 5}, "lowest_empty_orbital": {"eV": 9.36, "percent_on_the_guest": 1}}}}}, "structure": {"host": {"relaxed_in": "r²SCAN", "relaxed_by": "our DFT code", "cell": {"a": 4.204}, "sites": [["Mg", "4a", 0, 0, 0], ["O", "4b", 0.5, 0.5, 0.5]], "starting_structure": "a measured one from the Crystallography Open Database"}, "defect_in_r²SCAN": {"supercell_vectors_Å": [[-6.306, 4.204, 6.306], [-6.306, -6.306, 4.204], [6.306, 4.204, 6.306]], "the_16_nearest_atoms_from_the_guest_by_charge_Å": {"+2, not settled": [["Mg", 0.07, -2.31, -0.05], ["Mg", 0.06, 2.31, -0.07], ["Mg", 0.27, 0.03, 2.32], ["Mg", -2.32, -0.01, -0.25], ["Mg", 0.07, -0.02, -2.35], ["Mg", 2.36, -0.01, -0.07], ["O", 0.05, 2.1, 2.05], ["O", -1.64, -0.46, 2.4], ["O", -2.06, -2.1, -0.04], ["O", 0.11, -2.15, 2.06], ["O", -2.06, 2.15, -0.11], ["O", -2.43, 0.44, 1.68], ["O", 0.06, 2.1, -2.15], ["O", -2.05, -0.01, -2.2], ["O", 2.16, 2.1, -0.06], ["O", 0.05, -2.11, -2.15]], "+1": [["Mg", 0.06, -2.32, -0.03], ["Mg", 0.04, 2.32, -0.06], ["Mg", 0.24, 0.0, 2.32], ["Mg", -2.32, 0.0, -0.24], ["Mg", 0.06, -0.01, -2.35], ["Mg", 2.35, -0.01, -0.06], ["O", 0.05, 2.1, 2.05], ["O", -2.06, -2.11, -0.04], ["O", -1.62, -0.4, 2.46], ["O", -2.47, 0.4, 1.63], ["O", 2.15, 2.09, -0.05], ["O", 0.05, -2.11, -2.14], ["O", -2.05, -0.01, -2.2], ["O", -2.06, 2.19, -0.13], ["O", 0.13, -2.19, 2.06], ["O", 0.06, 2.1, -2.15]], "-1": [["Mg", 2.13, 0.27, 0.27], ["Mg", -0.28, -2.13, 0.29], ["Mg", -0.28, 0.27, -2.13], ["O", -1.32, 1.31, 1.29], ["Mg", -0.3, 2.49, 0.28], ["Mg", -0.29, 0.33, 2.49], ["Mg", -2.51, 0.3, 0.29], ["O", 1.92, -1.91, 0.26], ["O", -0.28, -1.92, -1.92], ["O", 1.92, 0.26, -1.94], ["O", 1.87, 2.34, 0.25], ["O", -0.27, -1.86, 2.35], ["O", -0.27, 2.34, -1.88], ["O", -2.36, 0.25, -1.87], ["O", 1.88, 0.27, 2.35], ["O", -2.35, -1.88, 0.27]]}}}, "notes": {"on all the methods": ["Charges from +3 to −1 were calculated, in a supercell of 78 atoms whose images lie 9.9 Å apart. There, at one mean-value k-point, away from Γ, VASP relaxed 73 defect structures with PBEsol, and then, with r²SCAN, the best at each charge that the defect held. A relaxation stops, often at its first step in the second functional, once it is predicted to gain under 4 meV more in the first or 8 meV in the second (16 after its first step), and that gain is counted. One that runs out of steps may have up to 50 meV left. The size correction (after Kumagai and Oba) uses a static permittivity of 9.8. Of the structures in PBEsol, 44 began from random places, at charges of +3, +2, +1, 0 and −1. Where PBEsol left other forms near the best there, the lowest few were relaxed in r²SCAN too. Last, six in PBEsol began from the best structure of a nearby charge, which led to a lower state at a charge of +3. That stage, with its finds carried to nearby charges, lowered the first supercell's own state by 0.87 eV at +3, 2.25 eV at +2, 2.05 eV at +1 and 0.65 eV at 0.", "Only its likeliest places and some random ones were calculated, so a lower one may have been missed.", "A guest that takes a host atom's site, and leaves that atom between the others, can count as this defect too, but the search often misses such forms. The values aren't compared with those of the two as separate defects, which may cost less.", "Only the nearest neighbours are listed, so longer bonds may be left out.", "Every value leaves out spin–orbit coupling, which in r²SCAN hardly changes the host's gap.", "The host was relaxed with its symmetry kept. On a coarser k-mesh that both codes took, VASP's gap with the supercell's PAW files differs from our DFT code's in HSE06 by −0.033 eV (−0.5%), and in DD-RSH-CAM by −0.105 eV (−1.2%). The conduction-band bottom is set by our DFT code's gap, so depths below it from VASP's cells would change by as much against VASP's own.", "DD-RSH-CAM's share of exact exchange comes from the electronic permittivity in r²SCAN, and wasn't made self-consistent. Fitted to the screening in the random-phase approximation on r²SCAN's bands, its inverse range is 1.47 Å⁻¹.", "The search can still miss a lower structure. In 91 settled defects of a random sample, twelve further random starting structures at each charge that they held lowered the least energy at some Fermi level by over 0.1 eV in 11, in r²SCAN's first supercell. The median of those falls was 0.4 eV (17% of the gap), and the largest 1.9 eV. Counting unstable charges too, 27 of 424 states fell by over 0.1 eV. This record's values include no such further random structures.", "To scale any error here, 0.1 eV is 1.5% of this crystal's gap in HSE06. The tests and other runs of ours that the methods' notes cite mostly used earlier builds of the programs."], "on r²SCAN": ["Aligned by the mean electrostatic potential, HSE06's valence-band top lies 0.84 eV below r²SCAN's, and its conduction-band bottom 0.04 eV above r²SCAN's, whose gap is 5.66 eV with the supercell's settings. Unless it is said below, a deep level stays put while those edges move, so its depth changes by that edge's shift.", "With r²SCAN, VASP also relaxed the states that are stable or nearly so in a larger supercell, of 160 atoms whose images lie 12.6 Å apart, and corrected them likewise. That changed their energies by −0.01 eV at +2, −0.11 eV at +1, −0.11 eV at 0 and −0.02 eV at −1. The results include those changes, while the structures and the relaxation that follows a capture are the first cell's. Any other charge takes the change of the nearest one that was repeated. Counting from the valence-band top, the first cell alone gave (+2/+1) at 0.62 eV; (+1/−1) at 4.52 eV. Not all of that is settled. A still larger cell might move (+2/+1) and the formation energy by up to as much again, either way.", "The level (+1/−1) takes more than one electron at once (negative U), and there the charge 0 lies 0.19 eV higher. It isn't clear whether one of its orbitals shifts with a band edge from r²SCAN to HSE06, which leaves its level (+2/+1) unsettled.", "At a charge of −1, it has 6 Mg at 2.16 to 2.55 Å and 1 O at 2.26 Å, and one O atom has moved 1.8 Å away from it.", "From its element at 0 K, whatever else that would form, it costs 1.20 eV less.", "At a charge of −1 the defect can capture a hole from the valence-band top, which frees 4.36 eV. The atoms then move, by 7.2 amu^½ Å in mass-weighted distance, and give 2.07 eV to phonons, so the emission peaks at 2.29 eV. Of that relaxation, 0.41 eV is the correction for the cell's size, mostly for the ions' polarisation beyond it. The motion and its forces are only those within the cell. By the forces that set off that motion, the phonons' mean energy is 38 meV, and so the Huang–Rhys factor is 55. That makes the band 0.66 eV wide at half its height in the cold, and 0.83 eV at 300 K. The two states' parabolas cross 0.64 eV up, which is the classical barrier to capture without light. Any error in HSE06's gap passes into these energies. This capture is at the level (0/−1), 4.36 eV above the valence-band top and 2.17 eV below the conduction-band bottom. That isn't among the levels above, since the state at a charge of 0 misses being stable by 0.19 eV where it comes nearest. In that state, with one unpaired electron and 86% of the atoms' spin on two O, it has 6 Mg at 2.29 to 2.38 Å and 1 O at 2.65 Å, and one O atom has moved 2.6 Å away from it. Stiff modes rule the phonons' mean energy, so the Huang–Rhys factor is a lower bound. The hole is taken from its band's edge, though by this method it first traps itself in this crystal, by 0.33 eV, which would lower the zero-phonon line by as much. In our tests of an earlier version of this method in GaN, emission peaks were 0.15 to 0.9 eV too low, or 4 to 26% of its gap.", "At a charge of +2 the last hole lies on the host, is repelled by the defect, and is bound by less than the valence-band top moves from r²SCAN to HSE06, so that charge isn't counted. Whether a charge more positive than +1 is stable isn't known, since that turns on an energy that this method can't give.", "These numbers aren't settled, and are only for information. With the Fermi level at the valence-band top, the formation energy came out at 5.96 eV at a charge of +3 and 4.26 eV at +2. Counted from the valence-band top, the runs put the level (+2/+1) at 0.52 eV.", "Cl₂ is taken as no richer than at 1000 K and 1 bar, and all else is at 0 K.", "HSE06 often makes so wide a gap too narrow, by a few tenths of an eV or, in the widest, by over 2 eV, so levels may lie further from one edge or both than is given, and one just inside the true gap may be missed. The edges' error also passes into the formation energies of charged states, and of those with a shallow or localised carrier.", "The chemical potentials rest on energies at 0 K in r²SCAN, by our DFT code, of the elements, the host and any competing phases, each relaxed within its symmetry and searched for lower magnetic states in small cells. Those phases were picked from lists of known and predicted crystals by earlier calculations and learned potentials' estimates, so one may have been missed. Unmeasured cells that seem to be only the host with a little of the guest weren't counted.", "Between the charges +2 and +1 this Cl's Bader charge changes by only 0.01 e, so the carriers that make that difference probably lie mostly on the host's atoms.", "Between the charges +1 and −1 this Cl's Bader charge changes by only 0.02 e, so the carriers that make that difference probably lie mostly on the host's atoms.", "At a charge of +2, +1 and −1 it has in effect taken one O's site in the first supercell, so the atom without a site is the host's."], "on HSE06": ["Our DFT code then relaxed the perfect cell and six of the defect's structures in HSE06, on the same lattice. The perfect cell's atoms hardly moved. The valence-band top is the perfect cell's highest level, moved by HSE06's step from its k-point to the true top, and the gap of 6.5 eV is HSE06's by our DFT code.", "A charge of +2 isn't counted, since in r²SCAN the last carrier at +2 lies on the host, and is repelled by the defect.", "At each structure's end our DFT code searched for a lower electronic state, with the net spin free. The atoms were held in that search, so it can miss a state that is lower only once they have moved. For the states that count it found none more than 0.03 eV lower.", "At a charge of +3 the defect was also relaxed from the structure and spin that it has in DD-RSH-CAM, which gave the state that counts, whose gain on relaxing is from there.", "With r²SCAN, VASP also relaxed the states that are stable or nearly so in a larger supercell, of 160 atoms whose images lie 12.6 Å apart, and corrected them likewise. That changed their energies by −0.01 eV at +2, −0.11 eV at +1, −0.11 eV at 0 and −0.02 eV at −1. HSE06 wasn't run in that cell, and its energies at those charges are given the same changes. A still larger cell might move a level by up to as much again, either way. Any other charge takes the change of the nearest one that was repeated.", "As the Fermi level rises through the gap, the defect's charge seems to go from +2 to +1, then −1. (+2/+1) isn't settled, and came out 0.16 eV above the valence-band top and 6.38 eV below the conduction-band bottom. (+1/−1) lies 4.53 eV above the valence-band top and 2.01 eV below the conduction-band bottom. It takes more than one electron at once (negative U), and there the charge 0 lies 0.40 eV higher.", "Counting from the valence-band top, the study from r²SCAN's energies, in the same gap, has (+2/+1) at 0.52 eV; (+1/−1) at 4.56 eV. Not all of that study's levels are settled.", "At a charge of −1, it has 6 Mg at 2.16 to 2.55 Å and 1 O at 2.28 Å, and one O atom has moved 1.8 Å away from it.", "The defect's own relaxation in HSE06 gained 0.08 eV at +3, 0.16 eV at +2, 0.03 eV at +1, 0.01 eV at 0 and 0.01 eV at −1.", "The following capture's numbers are only for information, and aren't settled, since one of its two states isn't counted as stable. At a charge of −1 the defect can capture a hole from the valence-band top, which frees 4.12 eV. Of that relaxation, 0.41 eV is the correction for the cell's size, mostly for the ions' polarisation beyond it. The motion and its forces are only those within the cell. By the forces that set off that motion, the phonons' mean energy is 52 meV, and so the Huang–Rhys factor is 46. That makes the band 0.83 eV wide at half its height in the cold, and 0.94 eV at 300 K. The two states' parabolas cross 0.33 eV up, which is the classical barrier to capture without light. Any error in HSE06's gap passes into these energies. This capture is at the level (0/−1), 4.12 eV above the valence-band top and 2.41 eV below the conduction-band bottom. That isn't among the levels above, since the state at a charge of 0 misses being stable by 0.40 eV where it comes nearest. In that state, with one unpaired electron and 86% of the atoms' spin on two O, it has 6 Mg at 2.29 to 2.38 Å and 1 O at 2.66 Å, and one O atom has moved 2.6 Å away from it.", "That near the valence-band top, and at so high a charge, (+2/+1) may not lie in the gap at all, given the error of the correction for the cell's size.", "HSE06 often makes so wide a gap too narrow, by a few tenths of an eV or, in the widest, by over 2 eV, so levels may lie further from one edge or both than is given, and one just inside the true gap may be missed.", "The search can miss holes that are trapped on separate anions, and the hybrid was given a further start for them only where its notes say so, on one choice of atoms. So a state with several holes may lie lower than any here, by some tenths of an eV or more, which would move or add levels on the valence band's side.", "At a charge of +2, +1 and −1 it has in effect taken one O's site in the first supercell, so the atom without a site is the host's."], "on DD-RSH-CAM": ["Our DFT code then relaxed the perfect cell and five of the defect's structures in DD-RSH-CAM, on the same lattice. The perfect cell's atoms hardly moved. The valence-band top is the perfect cell's highest level, moved by DD-RSH-CAM's step from its k-point to the true top, and the gap of 8.5 eV is DD-RSH-CAM's by our DFT code. DD-RSH-CAM's share of exact exchange falls from 100% at short range to 33% at long range, which is the inverse of the crystal's electronic permittivity, and is half way between at 0.3 Å.", "A charge of +3 isn't counted, since its last carriers may belong to the host, and stay near the defect only in so small a cell. But it may be a real state of the defect.", "A charge of +2 isn't counted, since in r²SCAN the last carrier at +2 lies on the host, and is repelled by the defect.", "At each structure's end our DFT code searched for a lower electronic state, with the net spin free. The atoms were held in that search, so it can miss a state that is lower only once they have moved. At a charge of +3 the state that counts is that search's, with opposed moments and no net spin, and lies 1.66 eV below the state with no net spin from which the search began, which is part of its gain on relaxing.", "With r²SCAN, VASP also relaxed the states that are stable or nearly so in a larger supercell, of 160 atoms whose images lie 12.6 Å apart, and corrected them likewise. That changed their energies by −0.01 eV at +2, −0.11 eV at +1, −0.11 eV at 0 and −0.02 eV at −1. DD-RSH-CAM wasn't run in that cell, and its energies at those charges are given the same changes. A still larger cell might move a level by up to as much again, either way. Any other charge takes the change of the nearest one that was repeated.", "As the Fermi level rises through the gap, the defect's charge seems to go from +3 to +2, then +1, then −1. (+3/+2) isn't settled, and came out 0.70 eV above the valence-band top and 7.82 eV below the conduction-band bottom. (+2/+1) isn't settled, and came out 1.35 eV above the valence-band top and 7.17 eV below the conduction-band bottom. (+1/−1) lies 5.94 eV above the valence-band top and 2.59 eV below the conduction-band bottom. It takes more than one electron at once (negative U), and there the charge 0 lies 0.39 eV higher.", "Counting from the valence-band top, the study from r²SCAN's energies, in HSE06's gap of 6.5 eV, has (+2/+1) at 0.52 eV; (+1/−1) at 4.56 eV. That puts (+2/+1) 6.02 eV and (+1/−1) 1.98 eV below HSE06's conduction-band bottom. Not all of that study's levels are settled.", "At a charge of −1, it has 6 Mg at 2.18 to 2.55 Å and 1 O at 2.30 Å, and one O atom has moved 1.9 Å away from it. At a charge of +2, with one unpaired electron and 84% of the atoms' spin on two O, it has 6 Mg at 2.32 to 2.37 Å, and one O atom has moved 3.0 Å away from it, and two O have formed a bond of 1.26 Å. At a charge of +3, it has 6 Mg at 2.32 to 2.39 Å and 1 O at 2.75 Å, and one O atom has moved 2.9 Å away from it, and two O have formed a bond of 1.28 Å.", "The defect's own relaxation in DD-RSH-CAM gained 2.33 eV at +3, 0.48 eV at +2, 0.07 eV at +1, 0.04 eV at 0 and 0.04 eV at −1.", "The following capture's numbers are only for information, and aren't settled, since one of its two states isn't counted as stable. At a charge of −1 the defect can capture a hole from the valence-band top, which frees 5.56 eV. Of that relaxation, 0.43 eV is the correction for the cell's size, mostly for the ions' polarisation beyond it. The motion and its forces are only those within the cell. By the forces that set off that motion, the phonons' mean energy is 57 meV, and so the Huang–Rhys factor is 46. That makes the band 0.91 eV wide at half its height in the cold, and 1.01 eV at 300 K. The two states' parabolas cross 0.83 eV up, which is the classical barrier to capture without light. Any error in DD-RSH-CAM's gap passes into these energies. This capture is at the level (0/−1), 5.56 eV above the valence-band top and 2.97 eV below the conduction-band bottom. That isn't among the levels above, since the state at a charge of 0 misses being stable by 0.39 eV where it comes nearest. In that state, with one unpaired electron and 89% of the atoms' spin on two O, it has 6 Mg at 2.29 to 2.39 Å and 1 O at 2.66 Å, and one O atom has moved 2.6 Å away from it.", "The search stops at a charge of +3, though the defect may have more electrons to lose. So a level may be missing where the Fermi level is low.", "In our tests on oxides of Zn, Cd or main-group metals, DD-RSH-CAM's gap was usually wider than the measured one, in nine of them by 0.7 eV on average. So this gap may be too wide, and levels may lie nearer one edge or both than is given.", "The search can miss holes that are trapped on separate anions, and the hybrid was given a further start for them only where its notes say so, on one choice of atoms. So a state with several holes may lie lower than any here, by some tenths of an eV or more, which would move or add levels on the valence band's side.", "At a charge of +3, +2, +1 and −1 it has in effect taken one O's site in the first supercell, so the atom without a site is the host's."]}, "run_times": ["HSE06 single point, with a search for lower states, in our DFT code, 2 runs (78 to 79 atoms): 170 to 1,265 s each on 8 vCPUs (AMD EPYC, Intel Xeon).", "HSE06 relaxation, with a search for lower states, in our DFT code, 8 runs (78 to 79 atoms): 87 to 1,927 s each on 8 vCPUs (AMD EPYC, Intel Xeon).", "HSE06 band edges of the host in our DFT code (2 atoms): 5 s on 16 vCPUs (AMD EPYC).", "DD-RSH-CAM single point, with a search for lower states, in our DFT code, 2 runs (78 to 79 atoms): 275 to 1,147 s each on 8 vCPUs (AMD EPYC, Intel Xeon).", "DD-RSH-CAM relaxation, with a search for lower states, in our DFT code, 7 runs (78 to 79 atoms): 150 to 3,594 s each on 8 vCPUs (AMD EPYC, Intel Xeon).", "DD-RSH-CAM band edges of the host in our DFT code (2 atoms): 6 s on 16 vCPUs (AMD EPYC).", "HSE06 single point of a reference in our DFT code (2 atoms): 6 s on 8 vCPUs (AMD EPYC).", "r²SCAN single point, with a search for lower states, in our DFT code, 4 runs (78 to 79 atoms): 34 to 145 s each on 8 vCPUs (AMD EPYC, Intel Xeon).", "r²SCAN single point of a reference in our DFT code (2 atoms): 4 s on 8 vCPUs (AMD EPYC).", "G₀W₀ of the host in our DFT code (2 atoms): 4 s on 32 vCPUs (AMD EPYC).", "G₀W₀ of a doped supercell in our DFT code, 2 runs (79 atoms): 138 to 319 s each on 16 vCPUs (Intel Xeon)."]}